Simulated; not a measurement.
{"formula": "NiWO4", "space_group": "P2/c", "property": "relaxed structure and ground state", "method": {"name": "vdW-DF2", "program": "VASP 6.6.1", "in_general": "The crystal is relaxed with density functional theory in VASP, a plane-wave PAW code, using vdW-DF2, a nonlocal van der Waals functional, with spin. DFT starts from a learned potential's guess (PET-MAD or PET-OMat) where that lies near the starting structure, and from the starting structure too where the guess goes far. A few collinear magnetic orders are tried wherever a moment survives, and the relaxation keeps the starting symmetry unless such an order lowers it. All this is at 0 K, for perfectly ordered crystals, without zero-point energy, spin–orbit coupling or a Hubbard U. VASP gives the energies, forces and stresses, and our own optimiser moves the atoms and the cell, with the stress corrected for the finite cutoff.", "caveats": ["This functional's exchange is a GGA's, which makes a magnetic insulator's gap far too narrow, or closes it. In our test rev-vdW-DF2 gave NiCl₂ 1.0 eV, where HSE06 gave 4.2."]}, "notes": ["This functional's exchange is a GGA's, which makes a magnetic insulator's gap far too narrow, or closes it. In our test rev-vdW-DF2 gave NiCl₂ 1.0 eV, where HSE06 gave 4.2."], "values": {"volume_Å3_per_atom": 11.5, "density_g_per_cm3": 7.38, "formation_energy_eV_per_atom": -2.033, "band_gap_eV": 1.32, "least_direct_gap_eV": 1.42, "magnetic_order": "antiferromagnetic", "net_spin_moment_μB_per_formula_unit": 0.0, "largest_atomic_spin_moment_μB": 1.54}, "structure": {"cell": {"a": 4.688, "b": 5.83, "c": 5.05, "beta": 90.1}, "sites": [["Ni", "2e", 0, 0.1577, 0.25], ["W", "2f", 0.5, 0.6792, 0.25], ["O", "4g", 0.2423, 0.1234, 0.5966], ["O", "4g", 0.2809, 0.3908, 0.0667]], "relaxed_in": "vdW-DF2", "starting_structure": "a measured one from the Crystallography Open Database", "before_relaxation": {"space_group": "P2/c", "cell": {"a": 4.599, "b": 5.661, "c": 4.907, "beta": 90.03}, "sites": [["Ni", "2e", 0, 0.1616, 0.25], ["W", "2f", 0.5, 0.6786, 0.25], ["O", "4g", 0.2356, 0.1228, 0.6047], ["O", "4g", 0.2759, 0.3895, 0.0796]]}}, "measured": ["Measured at an unlisted temperature: a = 4.599 Å, b = 5.661 Å, c = 4.907 Å and β = 90.03° (Weitzel, Zeitschrift für Kristallographie 144, 238, 1976; COD 8103678). The relaxed volume is 8.0% larger. In the measured cell, the relaxed fractional coordinates put every atom within 0.07 Å of its measured place."], "notes_on_the_results": {"notes": ["Relaxed NiWO₄: space group P2/c, 12 atoms in the primitive cell, 11.50 Å³ per atom, 7.38 g/cm³", "Neighbours: Ni has 6 O (2 at 2.09, 2 at 2.11 and 2 at 2.14 Å) [NiO₆ octahedron, angles 80 to 100°]. W has 6 O (2 at 1.84, 2 at 1.95 and 2 at 2.18 Å) [WO₆ octahedron, uneven bonds, angles 75 to 103°]. O1 has 1 W at 1.84 Å and 2 Ni at 2.09 and 2.14 Å. O2 has 2 W at 1.95 and 2.18 Å and 1 Ni at 2.11 Å. The shortest Ni–Ni distance is 3.12 Å, W–W 3.28 Å and Ni–W 3.57 Å.", "Formation energy: −2.033 eV per atom, from ferromagnetic fcc Ni (space group Fm-3m), bcc W (space group Im-3m) and O₂ molecules.", "Magnetism: antiferromagnetic, with no net moment. Spins are parallel out to 3.12 Å, and opposed in all of the Ni–Ni pairs at 4.69 Å and in none at 4.72 Å. The spins form alternating (100) layers, 4.7 Å apart. The moments within atomic spheres, whose radii are about 0.4 of each atom's shortest bond and so grow with it, are Ni ±1.54, O1 ±0.06 μB.", "This is the lowest state found from 13 collinear starts. On the structure relaxed from parallel spins, rougher runs with fewer k-points give the states these energies in meV per Ni, by the share of Ni–Ni pairs that are opposed: this order (none at 3.12 Å, all at 4.69 Å and none at 4.72 Å), −24; none at 3.12 Å, none at 4.69 Å and all at 4.72 Å, −14.0; half at 3.12 Å, none at 4.69 Å and half at 4.72 Å, −12.7; half at 3.12 Å, all at 4.69 Å and half at 4.72 Å, −12.4; all at 3.12 Å, none at 4.69 Å and all at 4.72 Å, −11.4; parallel, 0. With the full k-points, and relaxed only where that promised a gain, this state lies 24 meV per Ni below parallel spins. Relaxing this order promised next to no gain, so its structure is the one to which the parallel start relaxed. The list leaves out further states, from −12.0 up.", "Band gap (vdW-DF2): 1.32 eV, indirect. The least direct gap is 1.42 eV. That is in the zone of the magnetic cell, which is twice as large as the crystal's primitive cell and folds its bands."]}, "run_times": {"this_calculation": ["VASP, vdW-DF2 single point, 10 runs (12 atoms): from 55 s (72 k-points, light settings) to 6.3 min (192 k-points, spin-polarised) on 16 vCPUs, summing to 30 min.", "VASP, vdW-DF2 single point, 11 runs (24 atoms, spin-polarised): from 3.0 min to 8.6 min (both of those: 36 k-points, light settings) on 32 vCPUs, summing to 60 min.", "The learned potential PET-OMat, finite-difference Hessian to precondition DFT's relaxation, 2 runs (12 atoms): 8 to 11 s each on 4 vCPUs.", "VASP, vdW-DF2 relaxation, 2 runs (12 atoms, spin-polarised): 8.5 min (72 k-points, 4 steps) and 11 min (144 k-points, 3 steps) on 16 vCPUs (AMD EPYC).", "VASP, vdW-DF2 single point with band energies (24 atoms, 72 k-points, bands at 147 k-points, spin-polarised): 24 min on 32 vCPUs (AMD EPYC).", "Together these used 58 vCPU-hours."]}}